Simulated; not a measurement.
{"material": "Cmcm NiB(010) on Pm-3m LaPd₃(100)", "family": "joints between two conductors", "design": {"substrate": "LaPd3", "film": "NiB", "fit": 1}, "method": "One abrupt interface between two stoichiometric slabs in vacuum, at 0 K, with the film strained to the substrate. Indices are on the axes of each space group's standard setting. Each crystal was relaxed beforehand in r²SCAN+rVV10 in VASP. The learned potential PET-MAD ranked its faces and endings, and with D3 chose the arrangement, and but for magnetic metals and some other magnets set the film's thinning and inner displacements and each slab's far face, which DFT holds as they are. r²SCAN+rVV10 in our DFT code (PAW, 480 eV, dipole correction) relaxed up to 6 Å on each side of the interface, and the same atoms of each slab alone, for up to three pairs of endings. The values are those of the pair with the highest work of separation less the cost of its two cuts, which is the potential's less what the bare slabs gain in DFT.", "check_against_measurements": {"summary": "The works were compared with published values for 30 pairs. The 6 pairs of solid elements, whose values rest on estimated surface energies, were 0.27 J/m² off (root mean square), but the 24 of a metal on a carbide, nitride or boride, mostly measured as liquid drops and then raised by 28% (the median by which the solid metals' calculated surface energies exceed their liquids' measured surface tensions), were 1.3 J/m² too high on average, and their differences hardly beat predicting none (1.15 against 1.26 J/m²). The work functions of 41 faces, nearly all of elements, were 0.31 eV off, and 0.11 eV too low on average. Works between other compounds, and the distance, are unchecked. About a fifth of the library was added after this comparison: most of its magnets, ordered alloys and semimetals, every crystal of over 24 atoms, and those with Pr, Nd or a noble gas.", "properties": {"work of separation": {"bar": "missed, with an error in a change of 1.18 J/m², against a bar of 0.45 and 1.44 for predicting no change", "least_change_taken_as_resolved": "1.45 J/m²"}, "contact potential": {"bar": "missed, with an error in a change of 0.41 eV, against a bar of 0.30 and 0.82 for predicting no change", "least_change_taken_as_resolved": "0.45 eV"}}}, "warnings": ["Nothing tests how far the two crystals would react in time, or whether this interface could be grown. Other faces, endings or oxygen contents can give very different values."], "substrate": {"formula": "LaPd3", "space_group": "Pm-3m", "lattice_lengths_A": [4.184, 4.184, 4.184], "face": "(100)", "cells_in_the_ending": 1, "outer_planes_before_relaxing": "Pd₂, LaPd at 2.1 Å", "on_the_relaxed_bare_face": "each element's outermost atom lies at a depth of 0.0 Å for Pd and 1.9 Å for La", "bare_work_function_eV": 4.87}, "film": {"formula": "NiB", "space_group": "Cmcm", "lattice_lengths_A": [2.908, 7.304, 2.959], "face": "(010)", "cells_in_the_ending": 1, "outer_planes_before_relaxing": "Ni, B at 0.6 Å, B at 1.6 Å, Ni at 2.1 Å", "on_the_relaxed_bare_face": "each element's outermost atom lies at a depth of 0.0 Å for Ni and 0.4 Å for B", "note": "The lattice lengths are the unstrained crystal's, and the bare levels the strained film's.", "bare_work_function_eV": 5.15}, "fit": "2 cells of NiB(010) on 1 of LaPd₃(100), with [101] along [010], in 17.5 Å² and 36 atoms; the film is strained by +1.7% and +0.0% in the plane and −0.5% along its normal", "values": {"work_of_separation_J_per_m2": 3.94, "shortest_distance_across_A": 2.14, "contact_potential_eV": 0.28}, "standard_errors": {}, "definitions": {"work_of_separation_J_per_m2": "The energy to part the interface into two relaxed slabs, with the film still strained.", "shortest_distance_across_A": "The shortest distance between an atom of the substrate and one of the film.", "contact_potential_eV": "The film's work function less the substrate's, on the bare faces that join."}, "search": ["the learned potential PET-MAD, with D3's dispersion, relaxed 32 placings of 2 pairs of endings, and has a work of separation of 4.21 J/m² for this one", "LaPd₃ ends, before relaxing and in one cell of its face, in Pd₂, LaPd at 2.1 Å", "NiB ends, before relaxing and in one cell of its face, in Ni, B at 0.6 Å, B at 1.6 Å, Ni at 2.1 Å"], "other_endings": ["in the same DFT with LaPd₃ ending in LaPd, Pd₂ at 2.1 Å, which ranks 1.18 J/m² behind: contact potential +2.11 eV and work of separation 2.74 J/m², with a bare work function of 3.04 eV for LaPd₃ and B–Pd nearest across (its joined cell's furthest atom, of Pd, moved 0.31 Å)"], "bonding": "shortest distance across 2.14 Å (B–Pd, the film's atom first); contacts within 1.17 times their covalent radii and 0.7 Å of both atoms' shortest: B–Pd 11.4 per nm² at 2.14 Å, Ni–Pd 45.7 per nm² at 2.70–2.72 Å", "structure": {"cell_A": [[4.184, 0.0, 0.0], [0.0, 4.184, 0.0], [0.0, 0.0, 34.56]], "symbols": "La Pd Pd Pd La Pd Pd Pd La Pd Pd Pd Ni B B Ni Ni B B Ni Ni B B Ni Ni B B Ni Ni B B Ni Ni B B Ni", "substrate_atoms": 12, "positions_from_the_learned_potential_A": [[0.0, 0.0, 6.58], [2.09, 2.09, 6.96], [0.0, 2.09, 8.78], [2.09, 4.18, 8.78], [4.18, 4.18, 10.91], [2.09, 2.09, 10.9], [0.0, 2.09, 12.98], [2.09, 0.0, 12.98], [0.0, 0.0, 15.07], [2.09, 2.09, 15.02], [4.18, 2.1, 17.13], [2.09, 0.01, 17.13], [3.13, 1.06, 27.98], [1.04, 1.05, 27.58], [4.18, 2.1, 26.56], [2.08, 2.1, 25.96], [4.17, 2.1, 24.48], [2.08, 2.1, 23.92], [1.04, 3.14, 22.93], [1.04, 1.05, 22.37], [3.13, 1.06, 20.88], [1.04, 1.05, 20.31], [4.18, 2.1, 19.29], [2.09, 2.1, 18.84], [1.04, 3.15, 27.98], [3.13, 3.15, 27.58], [2.09, 0.01, 26.56], [4.17, 0.01, 25.96], [2.08, 0.0, 24.48], [4.18, 0.01, 23.92], [3.13, 1.05, 22.93], [3.13, 3.14, 22.37], [1.05, 3.14, 20.88], [3.13, 3.14, 20.31], [2.09, 0.01, 19.29], [4.18, 0.01, 18.86]], "relaxed_positions_A": [[0.0, 0.0, 6.58], [2.09, 2.09, 6.96], [0.0, 2.09, 8.78], [2.09, 4.18, 8.78], [4.18, 4.18, 10.91], [2.09, 2.09, 10.9], [-0.0, 2.09, 12.98], [2.09, 0.0, 12.98], [-0.0, 0.0, 15.04], [2.09, 2.09, 15.04], [4.18, 2.1, 17.15], [2.09, 0.0, 17.15], [3.14, 1.06, 28.02], [1.04, 1.05, 27.63], [4.18, 2.1, 26.61], [2.09, 2.1, 26.0], [4.18, 2.1, 24.52], [2.09, 2.1, 23.96], [1.04, 3.14, 22.97], [1.04, 1.05, 22.39], [3.13, 1.06, 20.91], [1.04, 1.05, 20.33], [4.18, 2.1, 19.29], [2.09, 2.1, 18.87], [1.04, 3.15, 28.02], [3.13, 3.14, 27.63], [2.09, 0.01, 26.61], [4.18, 0.0, 26.0], [2.09, 0.0, 24.52], [4.18, 0.0, 23.96], [3.13, 1.05, 22.97], [3.14, 3.14, 22.39], [1.05, 3.13, 20.91], [3.13, 3.14, 20.33], [2.09, 0.0, 19.29], [4.18, 0.0, 18.9]], "largest_force_eV_per_A": 0.008}, "run_times": ["structure search with the learned potential PET-MAD and D3 (36 atoms): 118 s on 16 vCPUs (AMD EPYC).", "r²SCAN+rVV10 relaxation of a slab in our DFT code, 5 runs (12 to 36 atoms): 28 to 58 s each on 16 vCPUs (AMD EPYC, Intel Xeon).", "r²SCAN+rVV10 single point of a slab in our DFT code, 5 runs (12 to 36 atoms): 17 to 54 s each on 16 vCPUs (AMD EPYC, Intel Xeon)."]}